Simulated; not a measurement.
{"formula": "Na2(SH)(SeH)", "space_group": "Pmc2_1", "property": "refractive index and optical absorption", "method": {"name": "r²SCAN by independent particles, moved to HSE06's gap, without excitons, local fields, phonons or spin–orbit coupling", "program": "dft", "known_error": "In our tests on 54 crystals with direct gaps over 1.2 eV, it missed the refractive index measured below the gap by 3% on average, while Abbe numbers were about a quarter too high, and absorption near the edge was often only half the measured."}, "notes": ["The onsets share the error of HSE06's gap. In our tests on 150 semiconductors to which it gave 1 to 4 eV, HSE06 missed the measured gap by 0.3 eV on average, and was up to about 1 eV too narrow in ionic ones.", "The remaining notes are on the crystal's structure and ground state.", "The gap in r²SCAN is typically 20 to 30% too narrow, by our tests."], "values": {"refractive_index_at_long_wavelengths": 1.65, "electronic_permittivity": 2.73, "refractive_index_at_589_nm": 1.69, "refractive_index_at_589_nm_by_polarisation": {"along a": 1.69, "along b": 1.7, "along c": 1.68}, "birefringence_at_long_wavelengths": 0.021, "birefringence_at_589_nm": 0.017, "abbe_number": 24, "onset_of_direct_absorption_at_1_per_μm_eV": 4.03, "onset_above_band_gap_eV": 0.23, "onset_of_direct_absorption_at_10_per_μm_eV": 5.58, "direct_absorption_at_589_nm_per_μm": 0, "efficiency_of_an_ideal_solar_cell_0.5_μm_thick_by_direct_absorption_percent": 0.0}, "structure": {"cell": {"a": 7.401, "b": 4.289, "c": 8.915}, "sites": [["Na", "4c", 0.2557, 0.005, 0], ["H", "2a", 0, 0.3744, 0.2532], ["H", "2b", 0.5, 0.4928, 0.3361], ["Se", "2a", 0, 0.0322, 0.2497], ["S", "2b", 0.5, 0.4951, 0.487]], "relaxed_in": "r²SCAN", "starting_structure": "a calculated one, made by putting other elements into a structure from the Materials Project or the Crystallography Open Database and relaxing it with the learned potential PET-OMat"}, "ground_state": {"method": "r²SCAN", "program": "dft", "energy_above_hull_meV_per_atom": 7, "magnetic_order": "none"}, "notes_on_the_results": {"notes": ["Every transition is moved up by 0.56 eV, which makes the least direct gap 4.00 eV, as in HSE06. The band gap in HSE06 is 3.80 eV, and without phonons nothing is absorbed between the two.", "The transition across r²SCAN's least direct gap, at Γ, is allowed: its Kane energy 2|p|²/m is 2.56 eV, as a mean over polarisations (5.1 along a, 0.00 along b and 2.5 along c). That is summed over the 2 transitions within about 0.03 eV of the lowest.", "Some polarisation reaches 1 per μm at 4.01 eV, and at 4.31 eV all of them do, a spread of 0.30 eV. By axis, it is first reached at 4.01 eV along a, 4.31 eV along b and 4.03 eV along c.", "Up to 11 eV, the mean ε₂, smoothed by 0.1 eV, has peaks of 5.0 at 7.6 eV and 4.3 at 8.8 eV."]}, "run_times": {"this_property": ["HSE06 single point with band energies (12 atoms, 45 k-points, bands at 7 k-points): 26 s on 16 vCPUs (Intel Xeon).", "r²SCAN single point with independent-particle optics (12 atoms, 60 k-points, 30-point k-mesh for the optics, 95 bands, k·p interpolation between the k-points): 98 s on 4 vCPUs (Intel Xeon).", "r²SCAN single point with independent-particle optics (12 atoms, 60 k-points, 1 k-point for the optics, 24 empty bands): 24 s on 4 vCPUs (Intel Xeon).", "Together these used 15 vCPU-minutes."]}}